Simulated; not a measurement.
{"formula": "SrZn2Al", "space_group": "Pnma", "property": "optical response and colour of a metal", "method": {"name": "r²SCAN", "program": "dft", "known_error": "In our tests on 21 metals, its reflectance near 633 nm missed the measured one by 4 percentage points in the median, but by 19 to 28 in copper, TiN and AuAl₂, and in an earlier test by 38 in VN."}, "notes": ["The spectrum is that of independent particles, without local fields or spin–orbit coupling. The free electrons' damping isn't calculated, but taken as 0.1 eV. The transitions between bands are smeared by 0.1 eV, and their lifetimes, which would smooth peaks and dips, are left out.", "A reflectance is a flat surface's at normal incidence, and the colour is that of its mirror reflection in daylight. They and ε are means over polarisations. The film is free-standing and has that mean ε, and the sunlight is AM1.5G. The sphere is far smaller than the wavelength, and a value for a range is a mean over photon energy. The dip is the lowest clear local minimum from 390 to 750 nm, and its place is only rough.", "The lowest plasmon is taken as the first energy at which ε₁ rises through zero with an ε₂ under 2, or under 5 if that zero is sharp. The strongest peak of energy loss can lie far higher. Over 8 eV ε₁ often grazes zero, so the plasmon can be many eV wide, and another zero could have counted. Its energy hasn't been tested against measurement."], "structure": {"cell": {"a": 7.279, "b": 4.182, "c": 11.714}, "sites": [["Sr", "4c", 0.2435, 0.25, 0.2015], ["Zn", "4c", 0.0659, 0.25, 0.9245], ["Zn", "4c", 0.2545, 0.25, 0.4826], ["Al", "4c", 0.4342, 0.25, 0.9234]], "relaxed_in": "r²SCAN", "starting_structure": "a calculated one from the Alexandria database"}, "values": {"unscreened_plasma_energy_of_free_electrons_eV": 4.09, "least_unscreened_plasma_energy_over_polarisations_eV": 3.11, "polarisation_of_plasmon_and_onset": "along b", "lowest_plasmon_eV": 11.08, "interband_onset_eV": null, "reflectance_percent": {"450 nm": 56, "550 nm": 55, "633 nm": 56, "650 nm": 55}, "permittivity_at_633_nm": {"ε1": -1.9, "ε2": 22}, "dip_in_reflectance": {"wavelength_nm": 740, "reflectance_percent": 54}, "interband_ε2": {"0.5 eV": 59, "0.75 eV": 33, "1 eV": 25, "1.25 eV": 22, "1.5 eV": 20, "2 eV": 21, "3 eV": 13, "5 eV": 4.3}, "plasmonic_quality_−ε1/ε2_at_633_nm": 0.09, "colour_CIELAB": {"L*": 79, "a*": 1, "b*": -1, "C*": 1}, "sunlight_absorbed_by_an_opaque_piece_percent": 40, "daylight_through_a_10_nm_film_percent": 22, "width_of_hyperbolic_range_eV": 0.0, "absorption_of_a_small_sphere_in_water_um2_per_um3": {"400 to 700 nm": 15, "700 to 1350 nm": 6.4}, "mean_interband_ε2_from_800_to_2500_nm": 29}, "ground_state": {"method": "r²SCAN", "program": "dft", "energy_above_hull_meV_per_atom": 41, "magnetic_order": "none"}, "notes_on_the_results": {"notes": ["The free electrons' plasma energy is 4.09 eV (4.2 along a, 4.8 along b and 3.1 along c). The plasmon is given for light polarised along b, where the crystal conducts best. That polarisation's ε₁ first rises through zero at 1.34 eV, but with an ε₂ of 23 that is too damped to count as a plasmon. The lowest zero that is sharp, or has little loss, is the plasmon at 11.08 eV.", "For light polarised along b, the ε₂ of the transitions between bands is already over 1 at 0.3 eV, the lowest energy that is looked at, so no onset is given. A clear window, in which it stays under 1 just above the plasmon, is looked for only where the plasmon lies under 5 eV.", "At 633 nm, by axis, ε is −1.4 + 25i along a, −4.3 + 26i along b and −0.01 + 15i along c. Depending on the polarisation, it reflects 58% along a, 61% along b and 48% along c, a contrast of 12 points by the unrounded values.", "The absorption of a small sphere of it in water has no strong, clear peak between 0.5 and 5 eV, but rises to 144 μm² per μm³ by 5 eV. The sphere's plasmon needs ε₁ near −3.5 and a small ε₂.", "From 2.48 eV to 3.51 eV, ε₁ is negative for one polarisation and positive for another, and that is the widest of several such stretches. But to count as hyperbolic it has to be larger in size than ε₂ in both, and no such range is 0.05 eV wide. Within that stretch it comes nearest at 3.16 eV, where ε is −13 + 13i along a, −7.5 + 13i along b and 1.8 + 10i along c."]}, "run_times": {"this_property": ["r²SCAN single point with independent-particle optics (16 atoms, 180 k-points, 90-point k-mesh for the optics, 197 bands, k·p interpolation between the k-points): 47 s on 16 vCPUs (AMD EPYC)."]}}